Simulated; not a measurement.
{"material": "amorphous SiO₂/largely crystalline HfO₂ with an oxide layer of 75% Ti and 25% Bi", "family": "dipole layers between amorphous silica and largely crystalline hafnia", "design": {"dopant": "Ti", "codopant": "Bi", "share": 25}, "added_cations_1e14_per_cm2": {"Bi": 1.81, "Ti": 5.44}, "method": "Learned potentials made this structure. NEP89 quenched the two films, and PET-MAD relaxed them, and then, with every mass set to 25 u, melted the middle of the stack at 5000 K, held it at 3200 K for 4.5 ps, cooled it to 1400 K in 9 ps and then to 100 K, and relaxed it. r²SCAN at 500 eV (PAW, Γ point, dipole correction) then relaxed it for up to 12 steps, towards 0.12 eV/Å. Atoms tagged 0 stayed where the potentials put them, and those tagged 2 moved as one body. The undoped stacks' and crystalline oxides' values were calculated beforehand in the DFT code, with the same PAW files. A threshold shift is the vacuum step of a blank, which is the same stack with a layer of HfO₂, less this stack's.", "check_against_measurements": "This method missed its check: for six elements, differences between mean shifts were 0.32 V off, where 0.25 was allowed and predicting no change gives 0.44. That supports a large change's direction, and not its size. The other quantities are unchecked. No measured shift was compared for Bi. Measured with Ti alone, in other stacks: about +0.25 V for 1 nm of its oxide (Maeng et al., Applied Physics Letters 96, 082905, 2010).", "limits": "There is no silicon channel, gate metal or fixed charge, and the layer was put at the interface by hand. The potentials have no explicit long-range electrostatics. PET-MAD's energies favour large dipoles more than r²SCAN's do, so it probably exaggerates differences between layers. The slab's free faces can set its gap. The melt's height is fixed by an assumed volume for each oxide, which the added thickness mostly repeats.", "note": "This is one small glass. Its step scatters from glass to glass by 0.6 to 1.2 V, depending on the layer, so only the mean of many is a prediction. A state's shares are as the DFT code divides it among the atoms, and another division would give other shares.", "zero_of_the_shifts": "The blank only adds HfO₂ to HfO₂, which should shift nothing, yet its vacuum step lies 0.26 ± 0.05 V from that of the stack with no layer, for an unknown cause. So the zero of these shifts is unsure by about that much, and those from the blank were mostly more negative than the measured ones.", "threshold_shift_of_all_cells_V": {"mean": -0.28, "standard_error": 0.057, "cells": 126, "mean_from_the_stack_with_no_layer": -0.018}, "r2SCAN": {"vacuum_step_hafnia_less_silica_eV": -1.187, "slab_gap_eV": 3.58, "highest_filled_state_shares": {"Si": 0.0, "O": 0.96, "Hf": 0.04, "Bi": 0.0, "Ti": 0.0}, "lowest_empty_state_shares": {"Si": 0.0, "O": 0.23, "Hf": 0.01, "Bi": 0.06, "Ti": 0.7}, "threshold_shift_V": -0.209, "largest_force_left_eV_per_angstrom": 0.09, "dopants": {"Bi": {"effective_coordination_number": 3.2, "oxygen_bond_angstrom": 2.166, "share_of_its_oxygens_on_Si": 0.5, "share_of_its_oxygens_on_Hf": 0.33}, "Ti": {"effective_coordination_number": 4.25, "oxygen_bond_angstrom": 1.863, "share_of_its_oxygens_on_Si": 0.13, "share_of_its_oxygens_on_Hf": 0.7}}, "Si_O_Si_bridges": 45, "oxygens_on_one_Si": 6, "O_O_bonds": 0}, "structure_from_the_learned_potentials": {"cell_angstrom": [10.5, 10.5, 29.0], "elements": "Si O O Si O O O O O O O O O O Si O O O O Si O Si O Si O O O Si O O Si O Si Si O O O O O Si O O Si Si Si Si Si O O O O O O Si Si O O O Si Si Si Si O O O O O O Si Si O O O O Hf O O Hf Hf O O Hf O O O O O Hf Hf O O Hf Hf O O Hf O O O O O Hf O O O Hf Hf Hf O O Hf O O O Hf O O O O O O O O Hf O Hf Hf Hf Hf O O O O O O O O Hf Hf Hf Hf O O O O Bi O Ti O Ti O O O O O O Ti Ti O O O Bi O Ti O Ti O", "tags": "10011111001101001000000010101101100110010001010000011001001111001111100122122122222111111222112121112121222112121222112211221121211122121222111111111111111111111111111", "positions_angstrom": [[5.518, 5.582, 9.879], [6.033, 1.217, 6.284], [3.886, 8.082, 8.6], [1.499, 3.391, 13.453], [1.802, 0.608, 11.704], [10.144, 6.594, 11.562], [10.449, 0.26, 9.678], [6.365, 4.279, 10.309], [4.447, 2.524, 8.011], [1.002, 2.716, 5.248], [2.793, 2.922, 12.569], [8.109, 10.128, 10.378], [8.086, 0.843, 7.97], [1.45, 7.753, 9.719], [3.244, 1.565, 8.541], [6.092, 9.52, 7.817], [8.765, 3.46, 14.634], [9.304, 9.105, 8.019], [6.905, 5.936, 6.013], [1.547, 9.244, 5.851], [5.449, 5.414, 8.263], [9.769, 4.477, 8.48], [0.288, 3.91, 7.38], [2.596, 6.413, 5.974], [4.404, 0.869, 12.202], [10.462, 9.365, 5.572], [6.236, 6.972, 10.431], [6.982, 0.121, 6.987], [1.862, 4.435, 14.66], [4.082, 5.556, 10.664], [2.14, 1.703, 5.862], [8.647, 4.42, 11.48], [3.664, 6.349, 12.049], [4.805, 9.402, 8.788], [7.857, 9.764, 5.918], [8.682, 3.398, 9.076], [0.542, 4.164, 12.384], [8.753, 5.523, 7.79], [1.642, 5.239, 5.376], [3.078, 1.611, 11.656], [5.622, 3.816, 6.112], [9.032, 7.354, 5.956], [8.516, 5.862, 6.226], [8.141, 0.73, 11.593], [4.952, 2.414, 6.46], [0.391, 0.037, 11.261], [9.152, 8.893, 6.384], [4.192, 6.049, 5.955], [2.104, 0.169, 5.31], [2.278, 7.878, 5.269], [9.487, 4.816, 5.365], [3.07, 2.009, 10.074], [0.467, 8.977, 11.742], [5.515, 5.344, 6.628], [2.284, 7.912, 8.352], [5.367, 9.478, 10.274], [2.138, 6.531, 7.529], [2.01, 1.713, 7.499], [8.989, 10.373, 8.99], [0.95, 7.511, 11.233], [10.148, 4.979, 11.34], [7.784, 3.551, 10.42], [3.814, 0.082, 8.378], [1.738, 9.137, 7.455], [0.146, 4.883, 9.781], [9.705, 0.804, 12.091], [1.281, 8.077, 17.823], [2.064, 6.668, 12.065], [5.677, 8.26, 11.296], [0.465, 4.179, 5.79], [3.65, 2.209, 5.513], [4.241, 7.859, 11.93], [7.244, 10.074, 23.686], [1.997, 3.063, 23.703], [7.389, 8.129, 19.647], [1.997, 10.068, 23.691], [4.44, 6.56, 23.752], [2.166, 8.309, 19.615], [5.869, 3.064, 22.212], [9.684, 3.067, 23.749], [7.244, 3.071, 23.679], [0.624, 10.069, 22.22], [9.686, 6.57, 23.743], [0.755, 3.056, 20.076], [4.301, 9.628, 16.042], [9.044, 8.839, 18.783], [8.098, 3.933, 17.499], [4.367, 3.044, 17.61], [7.21, 4.697, 19.498], [1.996, 6.57, 23.702], [4.44, 3.058, 23.747], [0.626, 3.07, 22.228], [1.997, 4.8, 19.532], [6.006, 3.088, 20.152], [10.009, 4.818, 21.934], [5.143, 9.937, 17.823], [2.033, 8.316, 21.74], [1.102, 10.002, 20.147], [6.407, 10.059, 19.937], [7.118, 10.01, 16.922], [7.281, 8.318, 21.735], [9.9, 2.905, 18.431], [10.007, 8.32, 21.928], [0.755, 6.788, 20.021], [2.036, 4.821, 21.747], [8.539, 8.319, 23.317], [3.288, 1.311, 23.325], [7.116, 1.5, 19.585], [3.198, 3.076, 19.319], [7.282, 4.826, 21.73], [2.099, 1.264, 19.615], [4.44, 10.061, 23.75], [8.433, 6.356, 19.156], [9.686, 10.069, 23.742], [8.536, 1.318, 23.314], [7.28, 1.319, 21.728], [5.247, 3.769, 15.806], [6.068, 6.493, 20.11], [10.008, 1.322, 21.93], [4.753, 1.312, 21.928], [3.577, 0.132, 19.057], [2.036, 7.41, 15.209], [4.758, 4.815, 21.937], [3.288, 8.31, 23.325], [7.504, 0.713, 13.107], [4.732, 6.559, 18.307], [8.536, 4.818, 23.317], [1.261, 1.384, 16.021], [5.87, 10.064, 22.217], [7.113, 1.893, 15.445], [4.507, 6.611, 16.258], [0.314, 3.231, 16.528], [2.033, 1.323, 21.74], [4.756, 8.312, 21.934], [0.808, 1.346, 18.077], [7.246, 6.57, 23.696], [3.281, 6.415, 19.72], [0.627, 6.569, 22.225], [5.875, 6.565, 22.222], [3.292, 4.812, 23.33], [10.074, 7.023, 18.097], [3.052, 2.074, 16.503], [1.624, 9.945, 15.841], [5.586, 4.734, 18.215], [3.651, 8.376, 18.147], [5.529, 10.415, 13.712], [8.711, 1.136, 18.388], [5.088, 5.457, 15.03], [9.51, 8.392, 16.435], [8.6, 1.686, 14.55], [9.585, 0.677, 15.781], [0.321, 4.946, 18.342], [2.783, 4.857, 17.516], [6.897, 5.485, 15.069], [6.485, 8.882, 12.542], [8.504, 3.159, 19.89], [1.261, 4.754, 16.379], [2.7, 8.616, 16.374], [10.396, 6.053, 16.18], [0.865, 2.067, 14.133], [4.274, 5.646, 13.354], [10.488, 7.623, 14.764], [6.101, 8.075, 18.144], [7.34, 3.832, 15.818], [7.523, 2.066, 10.964], [8.8, 10.064, 17.206], [5.662, 1.521, 18.054]]}, "structure_after_r2SCAN": {"cell_angstrom": [10.5, 10.5, 29.0], "elements": "Si O O Si O O O O O O O O O O Si O O O O Si O Si O Si O O O Si O O Si O Si Si O O O O O Si O O Si Si Si Si Si O O O O O O Si Si O O O Si Si Si Si O O O O O O Si Si O O O O Hf O O Hf Hf O O Hf O O O O O Hf Hf O O Hf Hf O O Hf O O O O O Hf O O O Hf Hf Hf O O Hf O O O Hf O O O O O O O O Hf O Hf Hf Hf Hf O O O O O O O O Hf Hf Hf Hf O O O O Bi O Ti O Ti O O O O O O Ti Ti O O O Bi O Ti O Ti O", "tags": "10011111001101001000000010101101100110010001010000011001001111001111100122122122222111111222112121112121222112121222112211221121211122121222111111111111111111111111111", "positions_angstrom": [[5.438, 5.544, 9.87], [6.033, 1.217, 6.284], [3.886, 8.082, 8.6], [1.351, 3.367, 13.375], [1.723, 0.583, 11.678], [9.966, 6.64, 11.472], [10.41, 0.308, 9.645], [6.268, 4.226, 10.293], [4.447, 2.524, 8.011], [1.002, 2.716, 5.248], [2.66, 2.907, 12.524], [8.07, 10.072, 10.32], [8.086, 0.843, 7.97], [1.365, 7.8, 9.664], [3.244, 1.565, 8.541], [6.092, 9.52, 7.817], [8.368, 3.436, 14.456], [9.304, 9.105, 8.019], [6.905, 5.936, 6.013], [1.547, 9.244, 5.851], [5.449, 5.414, 8.263], [9.769, 4.477, 8.48], [0.288, 3.91, 7.38], [2.596, 6.413, 5.974], [4.292, 0.834, 12.247], [10.462, 9.365, 5.572], [6.146, 6.906, 10.47], [6.982, 0.121, 6.987], [1.703, 4.365, 14.614], [3.941, 5.529, 10.521], [2.14, 1.703, 5.862], [8.548, 4.429, 11.427], [3.469, 6.323, 11.881], [4.805, 9.402, 8.788], [7.857, 9.764, 5.918], [8.66, 3.403, 9.051], [0.421, 4.219, 12.358], [8.753, 5.523, 7.79], [1.642, 5.239, 5.376], [3.002, 1.583, 11.652], [5.622, 3.816, 6.112], [9.032, 7.354, 5.956], [8.516, 5.862, 6.226], [8.043, 0.696, 11.501], [4.952, 2.414, 6.46], [0.303, 0.06, 11.231], [9.152, 8.893, 6.384], [4.192, 6.049, 5.955], [2.104, 0.169, 5.31], [2.278, 7.878, 5.269], [9.487, 4.816, 5.365], [3.042, 1.985, 10.073], [0.326, 8.991, 11.686], [5.515, 5.344, 6.628], [2.284, 7.912, 8.352], [5.361, 9.445, 10.285], [2.138, 6.531, 7.529], [2.01, 1.713, 7.499], [8.975, 10.369, 8.969], [0.793, 7.535, 11.145], [10.037, 5.017, 11.305], [7.712, 3.541, 10.365], [3.814, 0.082, 8.378], [1.738, 9.137, 7.455], [0.12, 4.898, 9.781], [9.593, 0.819, 12.026], [0.815, 8.011, 17.566], [1.882, 6.641, 11.937], [5.561, 8.198, 11.309], [0.465, 4.179, 5.79], [3.65, 2.209, 5.513], [4.06, 7.826, 11.799], [6.72, 9.995, 23.432], [1.472, 2.984, 23.449], [6.902, 8.047, 19.401], [1.472, 9.989, 23.437], [3.915, 6.481, 23.498], [1.677, 8.259, 19.369], [5.344, 2.984, 21.958], [9.159, 2.988, 23.495], [6.719, 2.992, 23.425], [0.099, 9.99, 21.965], [9.161, 6.492, 23.489], [0.254, 2.976, 19.822], [3.841, 9.581, 15.822], [8.545, 8.782, 18.548], [7.65, 3.851, 17.268], [3.929, 2.966, 17.453], [6.742, 4.63, 19.26], [1.472, 6.492, 23.448], [3.915, 2.979, 23.493], [0.101, 2.991, 21.974], [1.512, 4.73, 19.306], [5.506, 3.009, 19.883], [9.484, 4.739, 21.68], [4.667, 9.851, 17.628], [1.508, 8.237, 21.486], [0.581, 9.928, 19.899], [5.915, 9.973, 19.671], [6.641, 9.932, 16.618], [6.756, 8.239, 21.48], [9.43, 2.813, 18.183], [9.483, 8.24, 21.674], [0.242, 6.738, 19.76], [1.511, 4.742, 21.492], [8.014, 8.24, 23.062], [2.764, 1.232, 23.071], [6.639, 1.425, 19.349], [2.715, 2.99, 19.129], [6.758, 4.747, 21.476], [1.611, 1.178, 19.383], [3.915, 9.982, 23.496], [7.942, 6.285, 18.883], [9.161, 9.99, 23.488], [8.011, 1.239, 23.059], [6.755, 1.24, 21.474], [4.811, 3.65, 15.624], [5.576, 6.421, 19.866], [9.483, 1.243, 21.675], [4.228, 1.233, 21.674], [3.081, -0.0, 18.89], [1.698, 7.297, 14.987], [4.233, 4.736, 21.683], [2.764, 8.231, 23.071], [7.331, 0.594, 12.956], [4.24, 6.48, 18.101], [8.011, 4.739, 23.063], [0.86, 1.271, 15.83], [5.345, 9.985, 21.963], [6.69, 1.823, 15.18], [4.059, 6.542, 16.062], [-0.092, 3.153, 16.303], [1.508, 1.244, 21.486], [4.232, 8.233, 21.68], [0.32, 1.241, 17.846], [6.721, 6.491, 23.442], [2.776, 6.364, 19.512], [0.102, 6.49, 21.971], [5.35, 6.486, 21.968], [2.767, 4.733, 23.076], [9.596, 6.957, 17.84], [2.636, 1.906, 16.401], [1.102, 9.796, 15.518], [5.134, 4.673, 17.983], [3.185, 8.298, 17.911], [5.375, 10.328, 13.765], [8.216, 1.062, 18.138], [4.64, 5.349, 14.883], [9.018, 8.331, 16.204], [8.245, 1.661, 14.373], [9.185, 0.629, 15.591], [-0.149, 4.883, 18.1], [2.352, 4.797, 17.355], [6.448, 5.411, 14.912], [6.302, 8.722, 12.627], [8.021, 3.082, 19.644], [0.83, 4.708, 16.201], [2.266, 8.534, 16.137], [10.014, 6.041, 15.912], [0.645, 2.048, 13.978], [3.996, 5.549, 13.17], [10.162, 7.721, 14.56], [5.625, 7.993, 17.897], [6.902, 3.759, 15.593], [7.457, 2.042, 10.875], [8.318, 9.987, 16.974], [5.196, 1.412, 17.825]]}, "run_times": ["melt and quench of 2 cells with the learned potential PET-MAD, 64 runs (167 atoms): 2,158 to 6,281 s each on 4 vCPUs (AMD EPYC, Intel Xeon).", "r²SCAN relaxation, 128 runs (167 atoms): 103 to 1,185 s each on 16 vCPUs (AMD EPYC, Intel Xeon).", "HSE06 single point, 4 runs (167 atoms): 488 to 725 s each on 16 vCPUs (AMD EPYC, Intel Xeon)."]}